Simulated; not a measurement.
{"formula": "BaCaCdSb2", "space_group": "Cmc2_1", "property": "band gap under pressure", "method": {"name": "r²SCAN+rVV10, from cells of slightly less and more volume with the shape and atoms relaxed, at 0 K", "program": "dft", "known_error": "In our tests of r²SCAN on nine mostly stiff crystals without moments, the gap's dE/d ln V was on average 1.0 eV from the measured one and its dE/dP 7 meV per GPa, though a soft crystal's error per GPa can be many times that."}, "notes": ["The slopes leave out spin–orbit coupling, which can change them.", "The remaining notes are on the crystal's structure and ground state.", "Without spin–orbit coupling, a narrow gap in r²SCAN+rVV10 of a compound of Sb, Te, Hg or Tl can be too wide as well as too narrow.", "With spin–orbit coupling a gap in r²SCAN+rVV10 is usually too narrow, so it needn't be nearer the real one than the gap without."], "values": {"gap_slope_with_pressure_meV_per_GPa": -61.6, "gap_slope_with_log_volume_eV": 2.36, "least_direct_gap_slope_with_log_volume_eV": 1.92, "hydrostatic_bulk_modulus_GPa": 38.3}, "structure": {"cell": {"a": 4.733, "b": 18.704, "c": 7.415}, "sites": [["Ba", "4a", 0, 0.1978, 0], ["Ca", "4a", 0, 0.0206, 0.3007], ["Cd", "4a", 0, 0.406, 0.132], ["Sb", "4a", 0, 0.1663, 0.5169], ["Sb", "4a", 0, 0.4413, 0.5195]], "relaxed_in": "r²SCAN+rVV10", "starting_structure": "a calculated one from the Open Quantum Materials Database"}, "ground_state": {"method": "r²SCAN+rVV10", "program": "dft", "energy_above_hull_meV_per_atom": 0, "band_gap_eV": 0.57, "band_gap_with_spin_orbit_eV": 0.42, "magnetic_order": "none"}, "notes_on_the_results": {"notes": ["With 2% less and more volume (steps of 0.02 in ln V), and the shape and atoms relaxed, the pressure changes by +0.80 and −0.73 GPa, which is a bulk modulus of 38.3 GPa. Each 1% of volume changes a by 0.20%, b by 0.33% and c by 0.47%.", "The r²SCAN+rVV10 gap changes by −48 meV when squeezed and by +47 meV when stretched, so dE/d ln V is 2.36 eV and dE/dP is −61.6 meV per GPa.", "The least direct gap changes by −40 meV when squeezed and by +37 meV when stretched, so its dE/d ln V is 1.92 eV and its dE/dP is −50.2 meV per GPa."]}, "run_times": {"this_property": ["r²SCAN+rVV10 relaxation in a fixed cell, 6 runs (10 atoms, 144 k-points): from 11 s (1 step) to 28 s (4 steps) on 16 vCPUs, summing to 1.9 min.", "r²SCAN+rVV10 single point with band energies, 3 runs (10 atoms, 80 k-points, bands at 31 k-points): 9 to 21 s each on 16 vCPUs (AMD EPYC), summing to 40 s.", "Together these used 41 vCPU-minutes."]}}